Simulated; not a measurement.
{"material": "amorphous SiO₂/largely crystalline HfO₂ with an oxide layer of 50% Al and 50% Ta, at 10.9×10¹⁴ cations/cm²", "family": "thinner and thicker dipole layers between amorphous silica and largely crystalline hafnia", "design": {"dopant": "Ta", "codopant": "Al", "share": 50, "cations": 12}, "added_cations_1e14_per_cm2": {"Al": 5.44, "Ta": 5.44}, "method": "Learned potentials made this structure. NEP89 quenched the two films, and PET-MAD relaxed them, and then, with every mass set to 25 u, melted the middle of the stack at 5000 K, held it at 3200 K for 4.5 ps, cooled it to 1400 K in 9 ps and then to 100 K, and relaxed it. r²SCAN at 500 eV (PAW, Γ point, dipole correction) then relaxed it for up to 12 steps, towards 0.12 eV/Å. Atoms tagged 0 stayed where the potentials put them, and those tagged 2 moved as one body. The undoped stacks' and crystalline oxides' values were calculated beforehand in the DFT code, with the same PAW files. A threshold shift is the vacuum step of a blank, which is the same stack with a layer of HfO₂, less this stack's. The blank's layer has as many cations as this one. What HSE06 adds to the blank is taken from a blank with eight. No cell was tested for whether bonds still join the silica to the hafnia.", "check_against_measurements": "At this dose the method failed its check. With La, Al and Y, mean shifts from the blank were 0.37 V off, where predicting no shift gives 0.29, though the three came out in the measured order. From the stack with no layer, which wasn't the check's zero, they were 0.20 V off. The measured values were interpolated or scaled from other doses, and the other elements and quantities are unchecked at this one. Measured with Al alone, in other stacks: +40 mV for each 10¹⁴/cm² (Suarez-Segovia et al., IEEE Electron Device Letters), and +0.12 V for 0.56 nm of its oxide (Zheng et al., IEEE Transactions on Electron Devices, 2022). Measured with Ta alone, in other stacks: about +0.1 V from a cap of unknown dose (Sato et al., VLSI Symposium 2008).", "limits": "There is no silicon channel, gate metal or fixed charge, and the layer was put at the interface by hand. The potentials have no explicit long-range electrostatics. PET-MAD's energies favour large dipoles more than r²SCAN's do, so it probably exaggerates differences between layers. The slab's free faces can set its gap. The melt's height is fixed by an assumed volume for each oxide, which the added thickness mostly repeats.", "note": "This is one small glass. Its step scatters from glass to glass by 0.6 to 1.2 V, depending on the layer, so only the mean of many is a prediction. A state's shares are as the DFT code divides it among the atoms, and another division would give other shares.", "zero_of_the_shifts": "The blank only adds HfO₂ to HfO₂, which should shift nothing, yet its vacuum step lies 0.41 ± 0.05 V from that of the stack with no layer, for an unknown cause. So the zero of these shifts is unsure by about that much, and those from the blank were mostly more negative than the measured ones.", "threshold_shift_of_all_cells_V": {"mean": 0.024, "standard_error": 0.073, "cells": 128, "mean_from_the_stack_with_no_layer": 0.434}, "r2SCAN": {"vacuum_step_hafnia_less_silica_eV": -1.944, "slab_gap_eV": 3.514, "highest_filled_state_shares": {"O": 0.96, "Si": 0.0, "Hf": 0.01, "Ta": 0.01, "Al": 0.02}, "lowest_empty_state_shares": {"O": 0.36, "Si": 0.0, "Hf": 0.16, "Ta": 0.47, "Al": 0.01}, "threshold_shift_V": 1.851, "largest_force_left_eV_per_angstrom": 0.056, "dopants": {"Al": {"effective_coordination_number": 3.91, "oxygen_bond_angstrom": 1.784, "share_of_its_oxygens_on_Si": 0.0, "share_of_its_oxygens_on_Hf": 0.7}, "Ta": {"effective_coordination_number": 4.93, "oxygen_bond_angstrom": 1.939, "share_of_its_oxygens_on_Si": 0.14, "share_of_its_oxygens_on_Hf": 0.61}}, "Si_O_Si_bridges": 46, "oxygens_on_one_Si": 4, "O_O_bonds": 0}, "HSE06_on_that_structure": {"vacuum_step_hafnia_less_silica_eV": -2.041, "slab_gap_eV": 4.622}, "structure_from_the_learned_potentials": {"cell_angstrom": [10.5, 10.5, 30.0], "elements": "O O O O Si O O Si O O O Si O O Si O O Si O O O O O O O O O O Si O Si O Si O O Si O Si O O O O Si O Si O O Si O O Si Si Si O O Si O O O O O Si Si O Si Si O Si Si Si O O O O O O O O O O O Hf Hf O Hf Hf O O O O O O O O O O O O O Hf O Hf O Hf O O O Hf O O O O Hf O O O O O Hf O Hf O Hf Hf Hf Hf Hf Hf Hf Hf O O O Hf Hf O O Hf O O O Hf O Hf O Ta Al O Al O O Al O O Ta O O O O Al O Ta O O O O O O Ta O Ta O O Al Ta O O O O Al", "tags": "101111010100111100110011010010011000100010010101010101110000000101001001112111112221212111222121222222121211122211112212112111112122122222221112111111111111111111111111111111111111", "positions_angstrom": [[1.371, 1.986, 9.621], [8.316, 8.392, 5.199], [4.789, 4.598, 11.914], [1.202, 8.99, 13.887], [2.512, 1.687, 10.753], [8.173, 4.876, 11.851], [6.318, 6.711, 5.02], [3.512, 3.95, 12.672], [1.421, 1.264, 5.274], [6.406, 0.856, 10.061], [6.534, 1.057, 5.699], [5.37, 5.598, 5.712], [4.608, 9.359, 10.064], [4.288, 5.13, 9.378], [8.633, 9.02, 11.242], [10.401, 3.871, 12.387], [9.181, 1.003, 5.34], [1.27, 0.757, 8.571], [7.83, 10.21, 11.984], [8.297, 2.239, 11.529], [0.269, 9.429, 5.475], [5.67, 9.144, 5.507], [8.194, 7.58, 11.846], [3.292, 7.473, 8.817], [2.613, 5.385, 7.315], [6.508, 6.074, 10.378], [7.86, 4.992, 7.876], [8.038, 2.604, 7.057], [5.0, 5.67, 10.74], [3.978, 0.631, 5.475], [2.709, 4.539, 5.931], [9.063, 6.252, 9.751], [3.596, 8.117, 10.286], [3.137, 3.019, 6.228], [5.168, 0.045, 7.772], [8.206, 8.943, 8.099], [1.108, 9.894, 9.395], [0.126, 0.5, 5.858], [1.202, 4.577, 5.339], [2.591, 0.856, 7.644], [2.757, 2.951, 11.663], [9.595, 8.329, 7.52], [6.825, 8.054, 5.782], [4.307, 7.034, 11.233], [2.78, 1.459, 6.143], [3.875, 1.3, 9.955], [8.992, 4.563, 5.537], [7.989, 6.222, 10.984], [10.44, 6.802, 5.546], [4.131, 3.121, 13.898], [10.389, 5.257, 6.019], [1.2, 9.625, 11.013], [3.793, 6.082, 8.156], [10.21, 9.251, 11.497], [9.462, 3.743, 9.793], [7.136, 1.105, 11.504], [3.939, 5.173, 5.043], [8.042, 10.459, 7.534], [7.034, 8.044, 7.41], [0.086, 0.824, 7.47], [4.993, 6.322, 7.112], [9.786, 8.22, 5.905], [7.77, 4.099, 6.527], [8.197, 9.011, 9.688], [9.235, 4.966, 8.746], [5.016, 0.28, 9.398], [6.305, 4.276, 5.868], [5.329, 0.082, 6.149], [9.132, 3.633, 11.404], [7.97, 1.132, 6.422], [10.423, 5.112, 7.654], [2.243, 8.416, 11.104], [1.957, 6.96, 20.939], [9.947, 3.614, 21.325], [5.796, 7.052, 24.926], [7.199, 7.23, 21.059], [4.765, 3.529, 21.057], [7.273, 3.604, 21.1], [4.642, 0.556, 21.197], [7.02, 5.016, 15.902], [8.558, 1.8, 23.163], [1.838, 8.797, 24.552], [4.424, 0.049, 23.453], [1.991, 10.453, 21.054], [9.672, 3.55, 23.452], [6.092, 5.356, 20.866], [5.836, 5.295, 22.97], [1.746, 5.68, 15.681], [9.903, 7.09, 21.335], [5.519, 7.361, 16.857], [8.237, 7.046, 24.978], [2.986, 0.048, 24.976], [3.309, 5.299, 23.164], [1.973, 3.479, 21.356], [0.545, 7.05, 24.924], [7.165, 10.447, 21.102], [5.796, 3.548, 24.927], [0.588, 8.796, 22.967], [2.986, 3.548, 24.98], [1.837, 5.298, 24.552], [8.237, 0.048, 24.976], [7.09, 8.797, 24.553], [8.402, 1.465, 15.547], [1.838, 1.796, 24.552], [8.004, 8.821, 19.296], [0.586, 5.299, 22.966], [3.453, 0.444, 14.271], [8.749, 0.222, 19.62], [4.551, 6.641, 21.401], [3.309, 1.799, 23.163], [8.56, 8.797, 23.163], [8.557, 5.299, 23.162], [10.448, 1.972, 16.51], [6.025, 1.447, 12.636], [10.307, 8.185, 19.065], [10.073, 5.351, 19.394], [8.237, 3.55, 24.98], [5.836, 1.79, 22.97], [0.92, 8.718, 20.746], [0.586, 1.789, 22.968], [3.595, 10.416, 19.613], [7.519, 1.769, 19.365], [7.089, 1.796, 24.554], [3.587, 7.132, 19.637], [9.181, 8.709, 17.208], [0.898, 5.185, 20.883], [1.002, 1.715, 20.911], [8.755, 3.564, 19.552], [4.423, 3.549, 23.456], [6.259, 1.81, 20.971], [2.986, 7.048, 24.977], [5.837, 8.796, 22.97], [2.421, 8.828, 19.28], [9.674, 0.049, 23.451], [7.089, 5.298, 24.554], [3.309, 8.798, 23.163], [0.546, 3.55, 24.922], [4.424, 7.05, 23.453], [5.796, 0.049, 24.926], [0.545, 0.048, 24.924], [0.036, 3.467, 15.059], [7.298, 3.107, 16.428], [1.37, 3.191, 17.325], [9.674, 7.049, 23.451], [9.527, 0.092, 17.726], [4.964, 1.452, 14.218], [6.342, 8.842, 21.084], [1.146, 0.59, 15.878], [2.13, 10.003, 14.928], [9.006, 3.218, 17.516], [7.651, 5.45, 19.448], [7.699, 10.356, 15.33], [2.611, 4.859, 19.382], [8.923, 9.075, 15.078], [0.612, 4.83, 13.954], [2.795, 1.846, 19.528], [4.546, 10.26, 17.744], [4.081, 4.249, 16.878], [6.522, 3.866, 18.084], [3.263, 3.405, 20.162], [5.213, 5.944, 19.062], [6.571, 5.789, 17.568], [7.145, 9.508, 16.839], [3.223, 8.728, 15.82], [4.908, 8.762, 20.01], [2.73, 6.722, 17.756], [0.386, 7.994, 16.277], [5.951, 10.09, 14.784], [5.227, 9.165, 16.434], [8.208, 6.901, 17.65], [8.762, 7.057, 19.758], [1.886, 0.464, 11.643], [5.732, 1.996, 15.806], [2.058, 7.406, 16.3], [2.455, 4.726, 17.301], [2.362, 4.958, 13.182], [9.979, 10.422, 21.221], [10.215, 6.453, 13.974], [10.145, 1.889, 19.49], [10.356, 8.152, 14.519]]}, "structure_after_r2SCAN": {"cell_angstrom": [10.5, 10.5, 30.0], "elements": "O O O O Si O O Si O O O Si O O Si O O Si O O O O O O O O O O Si O Si O Si O O Si O Si O O O O Si O Si O O Si O O Si Si Si O O Si O O O O O Si Si O Si Si O Si Si Si O O O O O O O O O O O Hf Hf O Hf Hf O O O O O O O O O O O O O Hf O Hf O Hf O O O Hf O O O O Hf O O O O O Hf O Hf O Hf Hf Hf Hf Hf Hf Hf Hf O O O Hf Hf O O Hf O O O Hf O Hf O Ta Al O Al O O Al O O Ta O O O O Al O Ta O O O O O O Ta O Ta O O Al Ta O O O O Al", "tags": "101111010100111100110011010010011000100010010101010101110000000101001001112111112221212111222121222222121211122211112212112111112122122222221112111111111111111111111111111111111111", "positions_angstrom": [[1.374, 1.972, 9.631], [8.316, 8.392, 5.199], [4.859, 4.543, 11.932], [1.279, 8.693, 13.794], [2.53, 1.635, 10.735], [8.276, 4.813, 11.871], [6.318, 6.711, 5.02], [3.618, 3.812, 12.668], [1.421, 1.264, 5.274], [6.436, 0.812, 10.048], [6.534, 1.057, 5.699], [5.37, 5.598, 5.712], [4.692, 9.304, 10.071], [4.311, 5.123, 9.373], [8.677, 8.952, 11.228], [10.485, 3.679, 12.307], [9.181, 1.003, 5.34], [1.27, 0.757, 8.571], [7.894, 10.144, 11.976], [8.312, 2.176, 11.49], [0.269, 9.429, 5.475], [5.67, 9.144, 5.507], [8.244, 7.524, 11.864], [3.314, 7.468, 8.824], [2.613, 5.385, 7.315], [6.56, 5.99, 10.416], [7.86, 4.992, 7.876], [8.038, 2.604, 7.057], [5.036, 5.616, 10.744], [3.978, 0.631, 5.475], [2.709, 4.539, 5.931], [9.098, 6.228, 9.773], [3.657, 8.084, 10.293], [3.137, 3.019, 6.228], [5.168, 0.045, 7.772], [8.206, 8.943, 8.099], [1.136, 9.885, 9.384], [0.126, 0.5, 5.858], [1.202, 4.577, 5.339], [2.591, 0.856, 7.644], [2.847, 2.906, 11.598], [9.595, 8.329, 7.52], [6.825, 8.054, 5.782], [4.357, 6.988, 11.235], [2.78, 1.459, 6.143], [3.879, 1.217, 9.938], [8.992, 4.563, 5.537], [8.04, 6.157, 11.015], [10.44, 6.802, 5.546], [4.191, 2.886, 13.85], [10.389, 5.257, 6.019], [1.237, 9.586, 10.992], [3.793, 6.082, 8.156], [10.253, 9.178, 11.46], [9.455, 3.708, 9.752], [7.179, 1.021, 11.485], [3.939, 5.173, 5.043], [8.042, 10.459, 7.534], [7.034, 8.044, 7.41], [0.086, 0.824, 7.47], [4.993, 6.322, 7.112], [9.786, 8.22, 5.905], [7.77, 4.099, 6.527], [8.208, 8.968, 9.688], [9.235, 4.966, 8.746], [5.046, 0.232, 9.396], [6.305, 4.276, 5.868], [5.329, 0.082, 6.149], [9.174, 3.548, 11.361], [7.97, 1.132, 6.422], [10.423, 5.112, 7.654], [2.304, 8.404, 11.092], [2.105, 6.552, 20.859], [10.118, 3.203, 21.237], [5.978, 6.628, 24.84], [7.362, 6.82, 20.979], [4.92, 3.122, 20.968], [7.436, 3.201, 21.018], [4.809, 0.155, 21.116], [7.145, 4.615, 15.826], [8.741, 1.377, 23.078], [2.021, 8.374, 24.467], [4.607, -0.375, 23.367], [2.157, 10.039, 20.99], [9.854, 3.127, 23.367], [6.24, 4.943, 20.772], [6.019, 4.872, 22.884], [1.786, 5.353, 15.664], [10.058, 6.67, 21.245], [5.627, 6.978, 16.757], [8.42, 6.623, 24.893], [3.168, -0.376, 24.891], [3.492, 4.875, 23.079], [2.139, 3.067, 21.286], [0.727, 6.627, 24.839], [7.338, 10.045, 21.04], [5.978, 3.124, 24.842], [0.77, 8.373, 22.882], [3.169, 3.124, 24.894], [2.02, 4.874, 24.466], [8.42, -0.376, 24.891], [7.273, 8.374, 24.468], [8.467, 1.108, 15.473], [2.021, 1.372, 24.467], [8.123, 8.425, 19.216], [0.769, 4.875, 22.88], [3.515, 0.149, 14.208], [8.899, -0.171, 19.549], [4.712, 6.227, 21.32], [3.491, 1.376, 23.078], [8.743, 8.374, 23.078], [8.74, 4.876, 23.077], [10.544, 1.645, 16.401], [6.08, 1.302, 12.637], [10.43, 7.807, 18.987], [10.224, 4.957, 19.312], [8.419, 3.126, 24.894], [6.019, 1.366, 22.885], [1.065, 8.31, 20.657], [0.768, 1.366, 22.883], [3.747, 10.005, 19.549], [7.662, 1.367, 19.276], [7.271, 1.373, 24.469], [3.74, 6.744, 19.571], [9.264, 8.345, 17.118], [1.059, 4.777, 20.795], [1.171, 1.3, 20.828], [8.915, 3.163, 19.482], [4.606, 3.126, 23.371], [6.415, 1.408, 20.888], [3.169, 6.624, 24.892], [6.019, 8.372, 22.884], [2.568, 8.433, 19.206], [9.857, -0.374, 23.365], [7.272, 4.874, 24.469], [3.491, 8.375, 23.077], [0.728, 3.126, 24.836], [4.606, 6.626, 23.368], [5.979, -0.374, 24.84], [0.728, -0.375, 24.839], [0.121, 3.145, 14.971], [7.371, 2.72, 16.384], [1.461, 2.833, 17.254], [9.857, 6.625, 23.365], [9.606, -0.286, 17.638], [4.998, 1.199, 14.193], [6.521, 8.438, 20.997], [1.228, 0.251, 15.791], [2.218, 9.667, 14.856], [9.101, 2.83, 17.457], [7.794, 5.042, 19.346], [7.772, 10.002, 15.238], [2.755, 4.45, 19.311], [9.005, 8.741, 14.985], [0.69, 4.56, 13.913], [2.951, 1.44, 19.452], [4.671, 9.856, 17.664], [4.175, 3.943, 16.767], [6.582, 3.492, 18.012], [3.414, 2.998, 20.083], [5.351, 5.56, 18.985], [6.684, 5.418, 17.476], [7.236, 9.121, 16.733], [3.299, 8.375, 15.738], [5.067, 8.363, 19.946], [2.816, 6.358, 17.712], [0.486, 7.681, 16.193], [6.017, 9.794, 14.714], [5.317, 8.79, 16.323], [8.321, 6.517, 17.568], [8.899, 6.657, 19.672], [1.889, 0.433, 11.643], [5.749, 1.673, 15.801], [2.145, 7.064, 16.263], [2.55, 4.37, 17.235], [2.454, 4.786, 13.211], [10.15, 10.005, 21.142], [10.261, 6.156, 13.936], [10.293, 1.472, 19.42], [10.448, 7.854, 14.439]]}, "run_times": ["melt and quench of 2 cells with the learned potential PET-MAD, 64 runs (180 atoms): 3,320 to 6,117 s each on 4 vCPUs (AMD EPYC, Intel Xeon).", "r²SCAN relaxation, 128 runs (180 atoms): 128 to 906 s each on 16 vCPUs (AMD EPYC, Intel Xeon).", "HSE06 single point, 4 runs (180 atoms): 454 to 671 s each on 16 vCPUs (AMD EPYC)."]}